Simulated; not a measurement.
{"series": "dissociative adsorption, as the cover of the other sites changes (reaction: SiH₃Cl(g) → SiH₃* + Cl*; crystal: Ge; face: (001)-2×1; at the two atoms of one dimer (bare Ge and bare Ge))", "what_changes": "the cover of the other sites", "about": "These values are gathered from the members' own records, and the series may have further members that aren't given here. A pair of members is compared in the methods that have both. The methods disagree on it if two put it in opposite orders, each by more than any stated margin, and it's otherwise too close to tell if one is within that margin. Signs are counted likewise. A percentage is null where the mean size is within the margin. Agreement between methods doesn't show that they're right.", "quantities": [{"quantity": "the barrier from the lowest earlier minimum on the surface to the saddle, in eV", "methods_and_checks": ["Plane-wave PAW DFT on slabs in the DFT code, with no zero-point terms. A learned potential proposed the structures, r²SCAN+rVV10 converged them, and any other method is a single point on those. This sort of step missed our check against measurements. Against 3 measured activation energies of hydrides' and HCl's sticking on Si(001) and Ge(001), with zero-point terms added and the lowest of our mechanisms for each, r²SCAN+rVV10 was off by 0.33 eV on average (98% of their mean size), and too low in each. On the same structures the error was 0.26 eV (77%) in HSE06-D3(BJ), 0.21 eV (62%) in rev-vdW-DF2, 0.19 eV (57%) in RPBE. An apparent activation energy of sticking is only a rough measure of the saddle's energy from the gas. RPBE has no dispersion term, so can put a state that dispersion binds, as it does a large adsorbed molecule, far too high. The methods' agreement is therefore also counted without it. A value “on a cluster” is a hybrid's on the slab, corrected to the named method on a cluster that is cut from it, and so isn't independent of that hybrid's."], "members": [{"member": "Cl", "r²SCAN+rVV10": 0.59, "HSE06-D3(BJ)": 0.6, "rev-vdW-DF2": 0.72, "RPBE": 0.74, "ωB97M-V on a cluster": 0.76}, {"member": "H", "r²SCAN+rVV10": 0.36, "HSE06-D3(BJ)": 0.38, "rev-vdW-DF2": 0.46, "RPBE": 0.51, "ωB97M-V on a cluster": 0.52}], "agreement": {"margin": 0.03, "all methods but RPBE and ωB97M-V on a cluster": {"on_each_member's_sign": {"agree": 2, "disagree": 0}, "on_each_pair's_order": {"agree": 1, "disagree": 0}}, "all methods": {"on_each_member's_sign": {"agree": 2, "disagree": 0}, "on_each_pair's_order": {"agree": 1, "disagree": 0}}, "HSE06-D3(BJ) against r²SCAN+rVV10": {"on_each_member's_sign": {"agree": 2, "disagree": 0}, "on_each_pair's_order": {"agree": 1, "disagree": 0}, "mean_difference": 0.015, "mean_absolute_difference_as_percent_of_the_mean_size": 3.2, "mean_absolute_difference_in_changes_between_members_as_percent_of_their_mean_size": 4.3}, "rev-vdW-DF2 against r²SCAN+rVV10": {"on_each_member's_sign": {"agree": 2, "disagree": 0}, "on_each_pair's_order": {"agree": 1, "disagree": 0}, "mean_difference": 0.115, "mean_absolute_difference_as_percent_of_the_mean_size": 24.2, "mean_absolute_difference_in_changes_between_members_as_percent_of_their_mean_size": 13.0}, "RPBE against r²SCAN+rVV10": {"on_each_member's_sign": {"agree": 2, "disagree": 0}, "on_each_pair's_order": {"agree": 1, "disagree": 0}, "mean_difference": 0.15, "mean_absolute_difference_as_percent_of_the_mean_size": 31.6, "mean_absolute_difference_in_changes_between_members_as_percent_of_their_mean_size": 0.0}, "ωB97M-V on a cluster against r²SCAN+rVV10": {"on_each_member's_sign": {"agree": 2, "disagree": 0}, "on_each_pair's_order": {"agree": 1, "disagree": 0}, "mean_difference": 0.165, "mean_absolute_difference_as_percent_of_the_mean_size": 34.7, "mean_absolute_difference_in_changes_between_members_as_percent_of_their_mean_size": 4.3}}}, {"quantity": "the largest rise on the whole way from the reactants to the products, any desorption included, in eV", "methods_and_checks": ["Plane-wave PAW DFT on slabs in the DFT code, with no zero-point terms. A learned potential proposed the structures, r²SCAN+rVV10 converged them, and any other method is a single point on those. This sort of step missed our check against measurements. Against 3 measured activation energies of hydrides' and HCl's sticking on Si(001) and Ge(001), with zero-point terms added and the lowest of our mechanisms for each, r²SCAN+rVV10 was off by 0.33 eV on average (98% of their mean size), and too low in each. On the same structures the error was 0.26 eV (77%) in HSE06-D3(BJ), 0.21 eV (62%) in rev-vdW-DF2, 0.19 eV (57%) in RPBE. An apparent activation energy of sticking is only a rough measure of the saddle's energy from the gas. RPBE has no dispersion term, so can put a state that dispersion binds, as it does a large adsorbed molecule, far too high. The methods' agreement is therefore also counted without it. A value “on a cluster” is a hybrid's on the slab, corrected to the named method on a cluster that is cut from it, and so isn't independent of that hybrid's."], "members": [{"member": "Cl", "r²SCAN+rVV10": 0.59, "HSE06-D3(BJ)": 0.6, "rev-vdW-DF2": 0.72, "RPBE": 0.74, "ωB97M-V on a cluster": 0.76}, {"member": "H", "r²SCAN+rVV10": 0.36, "HSE06-D3(BJ)": 0.38, "rev-vdW-DF2": 0.46, "RPBE": 0.56, "ωB97M-V on a cluster": 0.52}], "agreement": {"margin": 0.03, "all methods but RPBE and ωB97M-V on a cluster": {"on_each_member's_sign": {"agree": 2, "disagree": 0}, "on_each_pair's_order": {"agree": 1, "disagree": 0}}, "all methods": {"on_each_member's_sign": {"agree": 2, "disagree": 0}, "on_each_pair's_order": {"agree": 1, "disagree": 0}}, "HSE06-D3(BJ) against r²SCAN+rVV10": {"on_each_member's_sign": {"agree": 2, "disagree": 0}, "on_each_pair's_order": {"agree": 1, "disagree": 0}, "mean_difference": 0.015, "mean_absolute_difference_as_percent_of_the_mean_size": 3.2, "mean_absolute_difference_in_changes_between_members_as_percent_of_their_mean_size": 4.3}, "rev-vdW-DF2 against r²SCAN+rVV10": {"on_each_member's_sign": {"agree": 2, "disagree": 0}, "on_each_pair's_order": {"agree": 1, "disagree": 0}, "mean_difference": 0.115, "mean_absolute_difference_as_percent_of_the_mean_size": 24.2, "mean_absolute_difference_in_changes_between_members_as_percent_of_their_mean_size": 13.0}, "RPBE against r²SCAN+rVV10": {"on_each_member's_sign": {"agree": 2, "disagree": 0}, "on_each_pair's_order": {"agree": 1, "disagree": 0}, "mean_difference": 0.175, "mean_absolute_difference_as_percent_of_the_mean_size": 36.8, "mean_absolute_difference_in_changes_between_members_as_percent_of_their_mean_size": 21.7}, "ωB97M-V on a cluster against r²SCAN+rVV10": {"on_each_member's_sign": {"agree": 2, "disagree": 0}, "on_each_pair's_order": {"agree": 1, "disagree": 0}, "mean_difference": 0.165, "mean_absolute_difference_as_percent_of_the_mean_size": 34.7, "mean_absolute_difference_in_changes_between_members_as_percent_of_their_mean_size": 4.3}}}, {"quantity": "the saddle's energy from the gas, in eV", "methods_and_checks": ["Plane-wave PAW DFT on slabs in the DFT code, with no zero-point terms. A learned potential proposed the structures, r²SCAN+rVV10 converged them, and any other method is a single point on those. This sort of step missed our check against measurements. Against 3 measured activation energies of hydrides' and HCl's sticking on Si(001) and Ge(001), with zero-point terms added and the lowest of our mechanisms for each, r²SCAN+rVV10 was off by 0.33 eV on average (98% of their mean size), and too low in each. On the same structures the error was 0.26 eV (77%) in HSE06-D3(BJ), 0.21 eV (62%) in rev-vdW-DF2, 0.19 eV (57%) in RPBE. An apparent activation energy of sticking is only a rough measure of the saddle's energy from the gas. RPBE has no dispersion term, so can put a state that dispersion binds, as it does a large adsorbed molecule, far too high. The methods' agreement is therefore also counted without it. A value “on a cluster” is a hybrid's on the slab, corrected to the named method on a cluster that is cut from it, and so isn't independent of that hybrid's."], "members": [{"member": "Cl", "r²SCAN+rVV10": -0.14, "HSE06-D3(BJ)": -0.24, "rev-vdW-DF2": 0.05, "RPBE": 0.68, "ωB97M-V on a cluster": -0.08}, {"member": "H", "r²SCAN+rVV10": -0.03, "HSE06-D3(BJ)": -0.1, "rev-vdW-DF2": 0.1, "RPBE": 0.56, "ωB97M-V on a cluster": 0.03}], "agreement": {"margin": 0.03, "all methods but RPBE and ωB97M-V on a cluster": {"on_each_member's_sign": {"agree": 0, "disagree": 2}, "on_each_pair's_order": {"agree": 1, "disagree": 0}}, "all methods": {"on_each_member's_sign": {"agree": 0, "disagree": 2}, "on_each_pair's_order": {"agree": 0, "disagree": 1}}, "HSE06-D3(BJ) against r²SCAN+rVV10": {"on_each_member's_sign": {"agree": 1, "disagree": 0, "too_close_to_tell": 1}, "on_each_pair's_order": {"agree": 1, "disagree": 0}, "mean_difference": -0.085, "mean_absolute_difference_as_percent_of_the_mean_size": 100.0, "mean_absolute_difference_in_changes_between_members_as_percent_of_their_mean_size": 27.3}, "rev-vdW-DF2 against r²SCAN+rVV10": {"on_each_member's_sign": {"agree": 0, "disagree": 1, "too_close_to_tell": 1}, "on_each_pair's_order": {"agree": 1, "disagree": 0}, "mean_difference": 0.16, "mean_absolute_difference_as_percent_of_the_mean_size": 188.2, "mean_absolute_difference_in_changes_between_members_as_percent_of_their_mean_size": 54.5}, "RPBE against r²SCAN+rVV10": {"on_each_member's_sign": {"agree": 0, "disagree": 1, "too_close_to_tell": 1}, "on_each_pair's_order": {"agree": 0, "disagree": 1}, "mean_difference": 0.705, "mean_absolute_difference_as_percent_of_the_mean_size": 829.4, "mean_absolute_difference_in_changes_between_members_as_percent_of_their_mean_size": 209.1}, "ωB97M-V on a cluster against r²SCAN+rVV10": {"on_each_member's_sign": {"agree": 1, "disagree": 0, "too_close_to_tell": 1}, "on_each_pair's_order": {"agree": 1, "disagree": 0}, "mean_difference": 0.06, "mean_absolute_difference_as_percent_of_the_mean_size": 70.6, "mean_absolute_difference_in_changes_between_members_as_percent_of_their_mean_size": 0.0}}}, {"quantity": "the adsorption energy, in eV", "methods_and_checks": ["Plane-wave PAW DFT on slabs in the DFT code, with no zero-point terms. A learned potential proposed the structures, r²SCAN+rVV10 converged them, and any other method is a single point on those. This sort of step missed our check against measurements. Against 3 measured activation energies of hydrides' and HCl's sticking on Si(001) and Ge(001), with zero-point terms added and the lowest of our mechanisms for each, r²SCAN+rVV10 was off by 0.33 eV on average (98% of their mean size), and too low in each. On the same structures the error was 0.26 eV (77%) in HSE06-D3(BJ), 0.21 eV (62%) in rev-vdW-DF2, 0.19 eV (57%) in RPBE. An apparent activation energy of sticking is only a rough measure of the saddle's energy from the gas. RPBE has no dispersion term, so can put a state that dispersion binds, as it does a large adsorbed molecule, far too high. The methods' agreement is therefore also counted without it. A value “on a cluster” is a hybrid's on the slab, corrected to the named method on a cluster that is cut from it, and so isn't independent of that hybrid's."], "members": [{"member": "Cl", "r²SCAN+rVV10": -0.72, "HSE06-D3(BJ)": -0.83, "rev-vdW-DF2": -0.67, "RPBE": -0.06, "ωB97M-V on a cluster": -0.84}, {"member": "H", "r²SCAN+rVV10": -0.39, "HSE06-D3(BJ)": -0.48, "rev-vdW-DF2": -0.36, "RPBE": 0.04, "ωB97M-V on a cluster": -0.5}], "agreement": {"margin": 0.03, "all methods but RPBE and ωB97M-V on a cluster": {"on_each_member's_sign": {"agree": 2, "disagree": 0}, "on_each_pair's_order": {"agree": 1, "disagree": 0}}, "all methods": {"on_each_member's_sign": {"agree": 1, "disagree": 1}, "on_each_pair's_order": {"agree": 1, "disagree": 0}}, "HSE06-D3(BJ) against r²SCAN+rVV10": {"on_each_member's_sign": {"agree": 2, "disagree": 0}, "on_each_pair's_order": {"agree": 1, "disagree": 0}, "mean_difference": -0.1, "mean_absolute_difference_as_percent_of_the_mean_size": 18.0, "mean_absolute_difference_in_changes_between_members_as_percent_of_their_mean_size": 6.1}, "rev-vdW-DF2 against r²SCAN+rVV10": {"on_each_member's_sign": {"agree": 2, "disagree": 0}, "on_each_pair's_order": {"agree": 1, "disagree": 0}, "mean_difference": 0.04, "mean_absolute_difference_as_percent_of_the_mean_size": 7.2, "mean_absolute_difference_in_changes_between_members_as_percent_of_their_mean_size": 6.1}, "RPBE against r²SCAN+rVV10": {"on_each_member's_sign": {"agree": 1, "disagree": 1}, "on_each_pair's_order": {"agree": 1, "disagree": 0}, "mean_difference": 0.545, "mean_absolute_difference_as_percent_of_the_mean_size": 98.2, "mean_absolute_difference_in_changes_between_members_as_percent_of_their_mean_size": 69.7}, "ωB97M-V on a cluster against r²SCAN+rVV10": {"on_each_member's_sign": {"agree": 2, "disagree": 0}, "on_each_pair's_order": {"agree": 1, "disagree": 0}, "mean_difference": -0.115, "mean_absolute_difference_as_percent_of_the_mean_size": 20.7, "mean_absolute_difference_in_changes_between_members_as_percent_of_their_mean_size": 3.0}}}, {"quantity": "the reaction energy, in eV", "methods_and_checks": ["Plane-wave PAW DFT on slabs in the DFT code, with no zero-point terms. A learned potential proposed the structures, r²SCAN+rVV10 converged them, and any other method is a single point on those. This sort of step missed our check against measurements. Against 3 measured activation energies of hydrides' and HCl's sticking on Si(001) and Ge(001), with zero-point terms added and the lowest of our mechanisms for each, r²SCAN+rVV10 was off by 0.33 eV on average (98% of their mean size), and too low in each. On the same structures the error was 0.26 eV (77%) in HSE06-D3(BJ), 0.21 eV (62%) in rev-vdW-DF2, 0.19 eV (57%) in RPBE. An apparent activation energy of sticking is only a rough measure of the saddle's energy from the gas. RPBE has no dispersion term, so can put a state that dispersion binds, as it does a large adsorbed molecule, far too high. The methods' agreement is therefore also counted without it. A value “on a cluster” is a hybrid's on the slab, corrected to the named method on a cluster that is cut from it, and so isn't independent of that hybrid's."], "members": [{"member": "Cl", "r²SCAN+rVV10": -1.57, "HSE06-D3(BJ)": -1.69, "rev-vdW-DF2": -1.2, "RPBE": -0.58, "ωB97M-V on a cluster": -1.61}, {"member": "H", "r²SCAN+rVV10": -1.62, "HSE06-D3(BJ)": -1.75, "rev-vdW-DF2": -1.3, "RPBE": -0.87, "ωB97M-V on a cluster": -1.68}], "agreement": {"margin": 0.03, "all methods but RPBE and ωB97M-V on a cluster": {"on_each_member's_sign": {"agree": 2, "disagree": 0}, "on_each_pair's_order": {"agree": 1, "disagree": 0}}, "all methods": {"on_each_member's_sign": {"agree": 2, "disagree": 0}, "on_each_pair's_order": {"agree": 1, "disagree": 0}}, "HSE06-D3(BJ) against r²SCAN+rVV10": {"on_each_member's_sign": {"agree": 2, "disagree": 0}, "on_each_pair's_order": {"agree": 1, "disagree": 0}, "mean_difference": -0.125, "mean_absolute_difference_as_percent_of_the_mean_size": 7.8, "mean_absolute_difference_in_changes_between_members_as_percent_of_their_mean_size": 20.0}, "rev-vdW-DF2 against r²SCAN+rVV10": {"on_each_member's_sign": {"agree": 2, "disagree": 0}, "on_each_pair's_order": {"agree": 1, "disagree": 0}, "mean_difference": 0.345, "mean_absolute_difference_as_percent_of_the_mean_size": 21.6, "mean_absolute_difference_in_changes_between_members_as_percent_of_their_mean_size": 100.0}, "RPBE against r²SCAN+rVV10": {"on_each_member's_sign": {"agree": 2, "disagree": 0}, "on_each_pair's_order": {"agree": 1, "disagree": 0}, "mean_difference": 0.87, "mean_absolute_difference_as_percent_of_the_mean_size": 54.5, "mean_absolute_difference_in_changes_between_members_as_percent_of_their_mean_size": 480.0}, "ωB97M-V on a cluster against r²SCAN+rVV10": {"on_each_member's_sign": {"agree": 2, "disagree": 0}, "on_each_pair's_order": {"agree": 1, "disagree": 0}, "mean_difference": -0.05, "mean_absolute_difference_as_percent_of_the_mean_size": 3.1, "mean_absolute_difference_in_changes_between_members_as_percent_of_their_mean_size": 40.0}}}]}